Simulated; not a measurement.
{"formula": "Mn3As", "space_group": "I4/mmm", "property": "plasma frequency and Fermi velocity", "method": {"name": "r²SCAN", "program": "The DFT code and BoltzTraP2 26.3.1", "known_error": "In our tests on 28 metals, its plasma frequencies missed the measured ones by 13% in the median and were mostly too high, most of all in the magnets Fe and FeSn, at 1.7 and 2.6 times the measured."}, "notes": ["BoltzTraP2 interpolated the bands from 301 irreducible k-points. The sums over the Fermi surface are at 300 K, without spin–orbit coupling. The plasma frequency is Drude's, unscreened. All electrons are taken to have one mean free path λ, which isn't calculated. Correlations that make electrons heavier are left out.", "These are the figures of the magnetic order that is given, and can change much with that order.", "The remaining notes are on the crystal's structure and ground state.", "r²SCAN can give a metal moments that are too large, or that the real one lacks, and can choose the wrong order.", "r²SCAN's large moments on Mn made several metals' volumes over 5% too large in our tests."], "structure": {"cell": {"a": 3.778, "c": 7.87}, "sites": [["Mn", "2a", 0, 0, 0], ["Mn", "4d", 0, 0.5, 0.25], ["As", "2b", 0, 0, 0.5]], "relaxed_in": "r²SCAN", "starting_structure": "a calculated one from the Alexandria database"}, "values": {"plasma_frequency_eV": 4.26, "rms_fermi_velocity_1e5_m_per_s": 4.3, "resistivity_times_mean_free_path_1e-16_ohm_m2": 12.6, "lowest_plasma_frequency_eV": 3.94, "highest_plasma_frequency_eV": 4.83, "resistivity_times_mean_free_path_along_best_axis_1e-16_ohm_m2": 11.2, "resistivity_times_mean_free_path_along_worst_axis_1e-16_ohm_m2": 13.5, "spin_polarisation_of_current_percent": 7}, "ground_state": {"method": "r²SCAN", "program": "dft", "energy_above_hull_meV_per_atom": 122, "magnetic_order": "ferrimagnetic"}, "notes_on_the_results": {"notes": ["The plasma frequency is 3.94 eV in the ab plane and 4.83 along c, with a root mean square of 4.26.", "The resistivity times λ is 13.5 × 10⁻¹⁶ Ω m² in the ab plane and 11.2 along c, with a harmonic mean of 12.6.", "The mean plasma frequency is 3.12 eV for the majority spin and 2.90 eV for the minority spin, which add in squares. In these sums the two spins have 0.20 and 0.33 states per eV and atom, with root-mean-square velocities of 5.12 and 3.71 × 10⁵ m/s. With one relaxation time, the current's spin polarisation is 7%, in favour of the majority spin.", "The remaining notes are on the crystal's structure and ground state.", "The crystal's relaxation began in space group Fm-3m with 4 atoms in the primitive cell, and didn't keep that symmetry.", "The crystal lies 122 meV per atom above another structure of this formula, one from the Materials Project in space group Cmcm."]}, "run_times": {"this_property": ["r²SCAN single point with band energies, 3 runs (4 atoms, 1,600 k-points, spin-polarised): from 33 s (bands at 163 k-points) to 42 s (bands at 320 k-points) on 4 vCPUs (Intel Xeon), summing to 1.9 min.", "BoltzTraP2, band interpolation and Boltzmann transport, 2 runs (4 atoms, 8 bands): 12 s (163 irreducible k-points) and 12 s (301 irreducible k-points) on 4 vCPUs (AMD EPYC).", "Together these used 9.2 vCPU-minutes."]}}